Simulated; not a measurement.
{"formula": "KNi4(PO4)3", "space_group": "Pnnm", "property": "effective masses", "method": {"name": "r²SCAN+U without spin–orbit coupling or phonons, as the bare bands' conductivity masses, averaged over each edge's carriers at 300 K", "program": "The DFT code and BoltzTraP2 26.3.1"}, "notes": ["A carrier's mass is the harmonic mean over directions.", "The distance to the next band is the least at one k-point, among the states within 0.1 eV of the edge.", "A density-of-states mass is that of one band with both spins which would hold as many carriers.", "The moments are held in their order, which a real crystal may have lost at 300 K. Another order, even of nearly the same energy, can halve or double a heavy mass.", "Values are capped at 50 mₑ. A heavier mass is only rough, and the interpolation's noise can make it far too light.", "These masses can depend strongly on the U, and with the same U two codes differed by a quarter in one of our tests. Real carriers in such a crystal may hop as small polarons, which are left out.", "The remaining notes are on the crystal's structure and ground state.", "In our tests on oxides of divalent Mn or Ni, the gap in r²SCAN with a U was mostly too narrow, by up to 1.8 eV.", "r²SCAN+U can choose the wrong magnetic order, or give one to a crystal that really has none."], "caution": "Some of these results are doubtful; see the notes after them.", "structure": {"cell": {"a": 9.496, "b": 16.249, "c": 6.147}, "sites": [["K", "4g", 0.2009, 0.0331, 0], ["Ni", "4g", 0.0342, 0.5923, 0], ["Ni", "4g", 0.4892, 0.6426, 0], ["Ni", "8h", 0.2485, 0.796, 0.2495], ["P", "4g", 0.0468, 0.2206, 0], ["P", "4g", 0.2946, 0.4636, 0], ["P", "4g", 0.4598, 0.1625, 0], ["O", "4g", 0.1091, 0.3109, 0], ["O", "4g", 0.1147, 0.7741, 0], ["O", "4g", 0.1348, 0.4797, 0], ["O", "4g", 0.3657, 0.546, 0], ["O", "4g", 0.3781, 0.8259, 0], ["O", "4g", 0.3877, 0.2521, 0], ["O", "8h", 0.0886, 0.6172, 0.2988], ["O", "8h", 0.1069, 0.1829, 0.2088], ["O", "8h", 0.159, 0.9097, 0.3015]], "relaxed_in": "r²SCAN+U (U = 2.4 eV on Ni)", "starting_structure": "a calculated one from the Materials Project"}, "values": {"electron_mass_mₑ": 15, "electron_masses_by_direction_mₑ": {"along c": 9.3, "along a": 13, "along b": "over 50"}, "electron_density_of_states_mass_mₑ": 6.1, "effective_density_of_conduction_states_at_300_K_per_cm3": 3.7e+20, "conduction_bottom_at": "Γ", "distance_to_the_next_conduction_band_of_its_spin_eV": 0.0, "distance_to_the_conduction_bottom_of_the_other_spin_eV": 0.29, "hole_mass_mₑ": 2.6, "hole_masses_by_direction_mₑ": {"along c": 0.89, "along b": "over 50", "along a": "over 50"}, "hole_density_of_states_mass_mₑ": 3.4, "effective_density_of_valence_states_at_300_K_per_cm3": 1.6e+20, "valence_top_at": "Γ", "distance_to_the_next_valence_band_of_its_spin_eV": 0.0, "distance_to_the_valence_top_of_the_other_spin_eV": 0.38}, "ground_state": {"method": "r²SCAN+U", "program": "dft", "energy_above_hull_meV_per_atom": 6, "magnetic_order": "ferrimagnetic"}, "notes_on_the_results": {"notes": ["Electrons, whose edge lies at Γ: 9.29 mₑ along c, 12.7 along a and 77 along b, with a harmonic mean of 15.1. Their density-of-states mass, that of one band with both spins which would hold as many carriers as all their valleys do, is 6.06 mₑ. At the edge's own wavevector, the next band of its spin lies 0.02 eV higher. Among the states within 0.1 eV of the edge, that vertical distance falls to zero. The other spin's edge lies about 0.29 eV higher.", "Holes, whose edge lies at Γ: 0.89 mₑ along c, 58 along b and 97 along a, with a harmonic mean of 2.62. Their density-of-states mass, that of one band with both spins which would hold as many carriers as all their valleys do, is 3.40 mₑ. At the edge's own wavevector, the next band of its spin lies 0.02 eV lower. Among the states within 0.1 eV of the edge, that vertical distance falls to zero. The other spin's edge lies about 0.38 eV lower."], "on_the_method": {"known_error": "We have no test on magnets or on bands as narrow as its electrons', whose masses depend strongly on the functional and the U, and whose real carriers often hop as small polarons."}}, "run_times": {"this_property": ["r²SCAN+U single point with band energies, 10 runs (80 atoms, 40 k-points, spin-polarised): from 2.7 min (bands at 18 k-points) to 7.7 min (bands at 104 k-points) on 16 vCPUs (Intel Xeon), summing to 58 min.", "BoltzTraP2, band interpolation and Boltzmann transport (80 atoms, 34 bands, 240 irreducible k-points): 8 s on 4 vCPUs (AMD EPYC).", "Together these used 16 vCPU-hours."]}}